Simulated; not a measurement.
{"formula": "YTi3", "space_group": "P6_3/mmc", "property": "magnetic ground state among collinear orders", "method": {"name": "r²SCAN", "program": "dft", "known_error": "On metals with no moment on V to Ni or in an f shell in our tests, it told rightly whether a magnet has a net moment or is an antiferromagnet in 4 of 7, gave moments to 7 of 18 that have no magnetic order, and made weak magnets' moments several times too large. Its competing phases and elements may have used any of our builds. Put on one zero, their energies agreed within 0.13 meV per atom in nine of ten, but about one magnetic run in fifty ended in another state."}, "notes": ["The moments are spins alone, and a site's is that within a sphere whose radius is about 0.4 of its atom's shortest bond.", "r²SCAN can give a metal moments that are too large, or that the real one lacks, and can choose the wrong order."], "caution": "Some of these results are doubtful; see the notes after them.", "values": {"magnetic_order": "antiferromagnetic", "kind_of_order_is_decided_in_this_method": true, "net_moment_μB_per_formula_unit": 0.0, "site_moments_μB": {"Ti": [0.73, -0.73, 0.08, -0.08]}, "list_of_orders": [{"order": "the ground state's order (spins opposed in all of the Ti–Ti pairs at 4.51 Å)", "energy_meV_per_magnetic_atom": -15.7}, {"order": "spins opposed in 2/3 of the Ti–Ti pairs at 2.88 Å, 1/3 at 2.92 Å and all at 4.51 Å (0.4 μB on Ti)", "energy_meV_per_magnetic_atom": -13.9}, {"order": "spins opposed in 2/3 of the Ti–Ti pairs at 2.88 Å, 2/3 at 2.92 Å and none at 4.51 Å", "energy_meV_per_magnetic_atom": -6.6}, {"order": "spins opposed in none of the Ti–Ti pairs at 2.88 Å, all at 2.92 Å and all at 4.51 Å", "energy_meV_per_magnetic_atom": -2.6}, {"order": "no moments", "energy_meV_per_magnetic_atom": 0}]}, "structure": {"cell": {"a": 6.355, "c": 4.801}, "sites": [["Y", "2c", "1/3", "2/3", 0.25], ["Ti", "6h", 0.8492, 0.6984, 0.25]], "relaxed_in": "r²SCAN", "starting_structure": "a calculated one from the Open Quantum Materials Database"}, "ground_state": {"method": "r²SCAN", "program": "dft", "energy_above_hull_meV_per_atom": 199}, "notes_on_the_results": {"notes": ["By their coarse meshes of k-points, the list's energies can be several meV off.", "Spins are parallel out to 4.10 Å, and opposed in all of the Ti–Ti pairs at 4.54 Å and in none at 4.80 Å. The spins form alternating (110) layers, 3.2 Å apart.", "This is the lowest state found from ten collinear starts. The list's distances and energies, per magnetic atom, are from rougher runs with fewer k-points, on the structure relaxed from parallel spins. With the two compared states relaxed and with the full k-points, this state lies 19.6 meV per magnetic atom below the state without moments. The atoms that count as magnetic here are 1/3 of the Ti.", "In its magnetic order, a distortion strains the crystal by up to 0.4% and shifts atoms by up to 0.04 Å, which is averaged out in the structure that is given."]}}